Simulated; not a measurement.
{"formula": "V6O11F", "space_group": "P1", "property": "band gap", "method": {"name": "HSE06, without phonons or spin–orbit coupling", "program": "dft", "known_error": "In our tests on seven magnetic oxides of Ti or V, HSE06's gap was 0.9 to 2.2 eV wider than the measured one."}, "notes": ["HSE06 can hold up moments and open a false gap in a compound that is really a metal, as many with one d electron or a mixed valence are.", "The remaining notes are on the crystal's structure and ground state.", "r²SCAN+U can choose the wrong magnetic order, or give one to a crystal that really has none."], "structure": {"cell": {"a": 4.498, "b": 5.392, "c": 7.488, "alpha": 86.65, "beta": 88.87, "gamma": 88.62}, "sites": [["V", "1a", 0, 0, 0], ["V", "1a", 0.0399, 0.6942, 0.3515], ["V", "1a", 0.0587, 0.3705, 0.6888], ["V", "1a", 0.5145, 0.191, 0.3235], ["V", "1a", 0.5199, 0.8444, 0.6759], ["V", "1a", 0.5252, 0.5064, 0.025], ["O", "1a", 0.2267, 0.7171, 0.1027], ["O", "1a", 0.2293, 0.3707, 0.448], ["O", "1a", 0.2124, 0.0518, 0.7769], ["O", "1a", 0.317, 0.2164, 0.1085], ["O", "1a", 0.3196, 0.8753, 0.4381], ["O", "1a", 0.3254, 0.5494, 0.7788], ["O", "1a", 0.7247, 0.8179, 0.9143], ["O", "1a", 0.7273, 0.4779, 0.2417], ["O", "1a", 0.8167, 0.9783, 0.2506], ["O", "1a", 0.8283, 0.6403, 0.5734], ["O", "1a", 0.8161, 0.3203, 0.9043], ["F", "1a", 0.7237, 0.1499, 0.5741]], "relaxed_in": "r²SCAN+U (U = 1 eV on V)", "starting_structure": "a calculated one from the Alexandria database"}, "values": {"band_gap_eV": 1.44, "gap_type": null, "least_direct_gap_eV": null, "sizes_of_the_largest_moments_within_atomic_spheres_μB": {"V": 1.47}}, "ground_state": {"method": "r²SCAN+U", "program": "dft", "energy_above_hull_meV_per_atom": 7, "band_gap_eV": 0.38, "magnetic_order": "antiferromagnetic", "kind_of_order_is_decided_in_this_method": false}, "notes_on_the_results": {"notes": ["Whether the gap is direct is left open, since the calculated cell, of 36 atoms, is nearly 6 copies of a smaller one, whose bands it folds together."]}, "run_times": {"this_property": ["HSE06 single point with band energies (36 atoms, 24 k-points, bands at 8 k-points, spin-polarised): 3.2 min on 16 vCPUs (AMD EPYC)."]}}